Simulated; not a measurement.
{"formula": "Ca2Ir7Al12", "space_group": "P-6", "property": "plasma frequency and Fermi velocity", "method": {"name": "r²SCAN", "program": "The DFT code and BoltzTraP2 26.3.1", "known_error": "In our tests on 28 metals, its plasma frequencies missed the measured ones by 13% in the median and were mostly too high, most of all in the magnets Fe and FeSn, at 1.7 and 2.6 times the measured."}, "notes": ["BoltzTraP2 interpolated the bands from 216 irreducible k-points. The sums over the Fermi surface are at 300 K, without spin–orbit coupling. The plasma frequency is Drude's, unscreened. All electrons are taken to have one mean free path λ, which isn't calculated. Correlations that make electrons heavier are left out."], "structure": {"cell": {"a": 9.834, "c": 4.079}, "sites": [["Ca", "1a", 0, 0, 0], ["Ca", "1d", "1/3", "2/3", 0.5], ["Ir", "1e", "2/3", "1/3", 0], ["Ir", "3j", 0.0181, 0.4621, 0], ["Ir", "3k", 0.263, 0.2584, 0.5], ["Al", "3j", 0.1645, 0.7664, 0], ["Al", "3j", 0.3794, 0.21, 0], ["Al", "3k", 0.0136, 0.2772, 0.5], ["Al", "3k", 0.5553, 0.4148, 0.5]], "relaxed_in": "r²SCAN", "starting_structure": "a calculated one from the Alexandria database"}, "values": {"plasma_frequency_eV": 3.07, "rms_fermi_velocity_1e5_m_per_s": 4.23, "resistivity_times_mean_free_path_1e-16_ohm_m2": 24.5, "lowest_plasma_frequency_eV": 1.85, "highest_plasma_frequency_eV": 4.63, "resistivity_times_mean_free_path_along_best_axis_1e-16_ohm_m2": 11.7, "resistivity_times_mean_free_path_along_worst_axis_1e-16_ohm_m2": 54.6}, "ground_state": {"method": "r²SCAN", "program": "dft", "energy_above_hull_meV_per_atom": 56, "magnetic_order": "none"}, "notes_on_the_results": {"notes": ["The plasma frequency is 1.85 eV in the ab plane and 4.63 along c, with a root mean square of 3.07. On their own k-mesh, these sums have 0.33 states per eV and atom at the Fermi level.", "The resistivity times λ is 54.6 × 10⁻¹⁶ Ω m² in the ab plane and 11.7 along c, with a harmonic mean of 24.5."]}, "run_times": {"this_property": ["r²SCAN single point with band energies, 5 runs (21 atoms, 160 k-points): from 16 s (bands at 35 k-points) to 50 s (bands at 320 k-points) on 16 vCPUs (AMD EPYC), summing to 2.6 min.", "BoltzTraP2, band interpolation and Boltzmann transport, 3 runs (21 atoms, 9 bands): from 4 s (216 irreducible k-points) to 6 s (81 irreducible k-points) on 4 vCPUs (Intel Xeon), summing to 15 s.", "Together these used 43 vCPU-minutes."]}}